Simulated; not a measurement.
{"formula": "Cu3Ag4", "space_group": "I4/mmm", "property": "optical response and colour of a metal", "method": {"name": "r²SCAN", "program": "dft", "known_error": "In our tests on 21 metals, its reflectance near 633 nm missed the measured one by 4 percentage points in the median, but by 19 to 28 in copper, TiN and AuAl₂, and in an earlier test by 38 in VN."}, "notes": ["The spectrum is that of independent particles, without local fields or spin–orbit coupling. The free electrons' damping isn't calculated, but taken as 0.1 eV. The transitions between bands are smeared by 0.1 eV, and their lifetimes, which would smooth peaks and dips, are left out.", "A reflectance is a flat surface's at normal incidence, and the colour is that of its mirror reflection in daylight. They and ε are means over polarisations. The film is free-standing and has that mean ε, and the sunlight is AM1.5G. The sphere is far smaller than the wavelength, and a value for a range is a mean over photon energy.", "r²SCAN puts the filled d bands of Cu and Ag too high, so any transitions from them begin too low, in a true metal by some tenths of an eV.", "The lowest plasmon is taken as the first energy at which ε₁ rises through zero with an ε₂ under 2, or under 5 if that zero is sharp."], "values": {"unscreened_plasma_energy_of_free_electrons_eV": 8.72, "least_unscreened_plasma_energy_over_polarisations_eV": 8.44, "polarisation_of_plasmon_and_onset": "none, as they are those of the mean ε", "lowest_plasmon_eV": null, "interband_onset_eV": null, "reflectance_percent": {"450 nm": 65, "550 nm": 76, "633 nm": 88, "650 nm": 90}, "permittivity_at_633_nm": {"ε1": -14, "ε2": 3.8}, "interband_ε2": {"0.5 eV": 9.2, "0.75 eV": 3.6, "1 eV": 6.7, "1.25 eV": 4.3, "1.5 eV": 1.9, "2 eV": 2.9, "3 eV": 3.8, "5 eV": 4.2}, "plasmonic_quality_−ε1/ε2_at_633_nm": 3.7, "colour_CIELAB": {"L*": 91, "a*": 4, "b*": 10, "C*": 11}, "sunlight_absorbed_by_an_opaque_piece_percent": 15, "daylight_through_a_10_nm_film_percent": 49, "width_of_hyperbolic_range_eV": 0.0, "absorption_of_a_small_sphere_in_water_um2_per_um3": {"400 to 700 nm": 33, "700 to 1350 nm": 0.82}, "mean_interband_ε2_from_800_to_2500_nm": 4.7}, "structure": {"cell": {"a": 2.868, "c": 25.171}, "sites": [["Cu", "2a", 0, 0, 0], ["Cu", "4e", 0, 0, 0.4447], ["Ag", "4e", 0, 0, 0.1256], ["Ag", "4e", 0, 0, 0.2914]], "relaxed_in": "r²SCAN", "starting_structure": "a calculated one from the Open Quantum Materials Database"}, "ground_state": {"method": "r²SCAN", "program": "dft", "energy_above_hull_meV_per_atom": 52, "magnetic_order": "none"}, "notes_on_the_results": {"notes": ["The free electrons' plasma energy is 8.72 eV (8.9 across c and 8.4 along c). The mean ε₁ first rises through zero at 7.44 eV, but with an ε₂ of 2.1 that is too damped to count as a plasmon. With such a loss a zero counts only if its width is under a fifth of its energy, and this one's width is 4.30 eV. The mean ε has no plasmon up to 23 eV.", "Up to 8 eV, the mean ε₂ of the transitions between bands has local peaks of 7.0 at 1.0 eV, 4.8 at 2.6 eV and 5.5 at 4.2 eV. It is already over 1 at 0.3 eV, the lowest energy that is looked at, so no onset is given.", "At 633 nm, depending on the polarisation, it reflects 89% across c and 85% along c, a contrast of 4 points.", "Between 0.5 and 5 eV, a small sphere of it in water absorbs with its most prominent peak at 3.26 eV, where its cross-section for each volume is 95 μm² per μm³ and ε is −2.8 + 3.5i for the polarisation that absorbs most. The sphere's plasmon needs ε₁ near −3.5 and a small ε₂.", "From 3.93 eV to 4.10 eV, ε₁ is negative for one polarisation and positive for another, and that is the widest of several such stretches. But to count as hyperbolic it has to be larger in size than ε₂ in both, and no such range is 0.05 eV wide. Within that stretch it comes nearest at 4.04 eV, where ε is −0.17 + 5.3i across c and 0.15 + 5.1i along c."]}, "run_times": {"this_property": ["r²SCAN single point with independent-particle optics (7 atoms, 675 k-points, 102 bands, k·p interpolation between the k-points): 89 s on 4 vCPUs (AMD EPYC)."]}}